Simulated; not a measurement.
{"formula": "Sr2Ni4InSb3", "space_group": "P-4m2", "property": "surface energy and work function", "of": {"face": "(0 0 1)", "terminations": ["half a plane of Sr, with Sb at 1.21 Å beneath it as cut", "half a plane of Sr, with Ni at 1.35 Å beneath it as cut"]}, "method": {"name": "r²SCAN on a slab", "program": "dft", "known_error": "In our r²SCAN tests, work functions were 0.2 eV too low on average and up to 0.7 (37 faces of 16 crystals), and five elements' mean surface energies within 21% of measurement; compounds' are untested."}, "notes": ["The slab has no spin, so any moment that Ni would take up at the face is left out.", "The surface stress is rough: in our test on one face of a metal, it went from 0.8 to 1.9 N/m with the mesh and the thickness.", "The cut leaves half of one plane on each side, and a face that ends in a whole plane can have very different values.", "The cut breaks 20.2 Sr–Ni (3.34 to 3.42 Å), 15.2 Sr–Sb (3.37 to 3.49 Å), 5.1 Ni–Sb (2.56 Å) and 5.1 Sr–In (3.49 Å) bonds per nm², for the two new faces together.", "The slab's two sides differ, so its energy and stress are their means, and any pair of numbers is in the order of the terminations.", "The slab is bare and stoichiometric. A learned potential (PET-OMat) chose its cut and starting positions, from which r²SCAN relaxed it, with its middle held. A reconstruction may have been missed, and no other thickness was tried.", "The values leave out spin–orbit coupling."], "values": {"mean_surface_energy_J_per_m2": 1.11, "work_function_eV": [2.34, 2.33], "mean_tensile_surface_stress_averaged_over_directions_N_per_m": -0.1, "outer_atoms_move_out_from_slab_middle_A": [{"Sr": -0.27}, {"Sr": -0.24}]}, "structure": {"cell": {"a": 4.447, "c": 10.356}, "sites": [["Sr", "2g", 0, 0.5, 0.2408], ["Ni", "1a", 0, 0, 0], ["Ni", "1b", 0.5, 0.5, 0], ["Ni", "2g", 0, 0.5, 0.6292], ["In", "1c", 0.5, 0.5, 0.5], ["Sb", "1d", 0, 0, 0.5], ["Sb", "2g", 0, 0.5, 0.8759]], "relaxed_in": "r²SCAN", "starting_structure": "a calculated one from the Alexandria database", "slab": {"atoms": 40, "thickness_A": 20.7, "surface_cell": {"a": 4.45, "b": 8.89, "gamma": 90.0}}}, "ground_state": {"method": "r²SCAN", "program": "dft", "energy_above_hull_meV_per_atom": 37, "magnetic_order": "none"}, "notes_on_the_results": {"notes": ["Another cut of this face gives 1.06 J/m², as the mean of its two sides."]}, "run_times": {"this_property": ["The learned potential PET-OMat, first guess at the structure, which DFT may not use (10 atoms): 9 s on 4 vCPUs (AMD EPYC).", "The learned potential PET-OMat, screening and relaxations of candidate slabs, 3 runs (at most 112 atoms): from 29 s (1 face) to 4.7 min (13 faces) on 16 vCPUs, summing to 6.0 min.", "r²SCAN relaxation in a fixed cell, 4 runs (cell with vacuum): from 51 s (40 atoms, 45 k-points, 5 steps) to 2.0 min (30 atoms, 36 k-points, 4 steps) on 16 vCPUs, summing to 5.4 min.", "r²SCAN single point, 8 runs: from 22 s (10 atoms, 1,183 k-points) to 3.1 min (20 atoms, 637 k-points) on 16 vCPUs, summing to 14 min.", "Together these used 6.7 vCPU-hours.", "These runs were for 4 cuts of its faces together."]}}